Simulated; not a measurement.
{"material": "amorphous Al₆₇Sc₂₄Si₉ oxide", "family": "silicate, aluminate and oxynitride glasses", "design": {"Al": 67, "Mg": 0, "Sr": 0, "La": 0, "Y": 0, "Sc": 24, "Ta": 0, "Ti": 0, "nitrogen": 0}, "nominal_atomic_percent": {"Al": 26.33, "Sc": 9.43, "Si": 3.54, "O": 60.71}, "method": "A learned potential (a NEP fitted to r²SCAN) cooled 16 melts of about 401 atoms from 3338 K at 7 K/ps in LAMMPS. Anions were kept from pairing in the melts, and any percentage of N in the name is of the anions. The densities and neighbours are the potential's, at 300 K, over the 16 that stayed amorphous. The mean coordination counts the anions around a cation, which lie within 2.4 Å of Al, 2.75 Å of Sc and 2.1 Å of Si. The neighbours are counted in the same way. The rest are means over small cells, which the potential quenched faster. r²SCAN in the DFT code relaxed the atoms without spin, in a cell whose volume the potential had set, and HSE06 was run on the result. A gap lies between a cell's highest filled and lowest empty levels at Γ, so tail and defect states count. The formation energy is from the elements' crystals and O₂ and N₂ molecules, with no correction. The quench is many orders of magnitude faster than any real melt's, and the glass has no hydrogen or pores, so a deposited film may be denser or lighter. This composition may crystallise or unmix when it is really melted.", "check_against_measurements": {"summary": "This method's density was compared with 56 measurements on bulk silicate, aluminate and oxynitride glasses, of which 23 were new after the potential's last refit. It was 4% low on average and 11% low at worst, in the only glass with Ta, and a change between two glasses was off by 3.7% (root mean square). Only one glass had Ti, and every one with nitrogen also had Mg, Sr, Sc, Y or La. The number density is the same quantity over the known mean mass, so it has the same errors. No deposited film was compared, and nor was any gap, formation energy or coordination number.", "properties": {"density": {"bar": "met", "least_change_taken_as_resolved": "8%"}, "number density": {"bar": "met", "least_change_taken_as_resolved": "8%"}}}, "density_g_per_cm3": {"mean": 3.093, "standard_error": 0.01}, "atoms_per_nm3": {"mean": 84.479, "standard_error": 0.268}, "mean_coordination": {"mean": 4.753, "standard_error": 0.012}, "formation_energy_ev_per_atom": {"mean": -3.231, "standard_error": 0.006}, "r2scan_gap_ev": {"mean": 4.204, "standard_error": 0.087}, "hse06_gap_ev": {"mean": 5.401, "standard_error": 0.093}, "each_glass_density_g_per_cm3": [3.047, 3.079, 3.058, 3.096, 3.159, 3.168, 3.131, 3.128, 3.111, 3.073, 3.119, 3.06, 3.071, 3.04, 3.082, 3.063], "neighbours": {"Al": {"O": {"number": 4.456, "distance_angstrom": 1.825}}, "Sc": {"O": {"number": 5.861, "distance_angstrom": 2.17}}, "Si": {"O": {"number": 4.009, "distance_angstrom": 1.636}}}, "small_cells": {"asked": 6, "relaxed": 6, "with_hse06": 6, "whose_relaxation_ended_early": 0, "with_crystalline_order": 0}, "run_times": ["a learned potential's quench at 7 K/ps in LAMMPS, 4 melts to a run, 4 runs (400 to 402 atoms): 3,251 to 5,290 s each on 4 vCPUs (AMD EPYC, Intel Xeon).", "a learned potential's quench of 6 small cells in LAMMPS (79 atoms): 354 s on 4 vCPUs (AMD EPYC).", "r²SCAN relaxation, 6 runs (79 to 81 atoms): 24 to 52 s each on 16 vCPUs (AMD EPYC, Intel Xeon).", "r²SCAN single point, 6 runs (79 to 81 atoms): 5 to 12 s each on 16 vCPUs (AMD EPYC, Intel Xeon).", "HSE06 single point, 6 runs (79 to 81 atoms): 11 to 19 s each on 16 vCPUs (AMD EPYC, Intel Xeon)."]}